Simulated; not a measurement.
{"property": "binding of a point defect to a dislocation", "host": "CdTe", "host_structure": "zinc-blende", "dislocation": "Frank partial of interstitial type", "burgers_vector": "1/3⟨111⟩, 3.79 Å long", "line": "⟨110⟩", "fault_plane": "{111}", "core": "Te core", "form": "a bonding that the learned potential proposed", "defect": "Fe in place of Cd", "series": ["Substitutes for Cd, and its vacancy, at the Frank partial of interstitial type (Te core) in CdTe, by defect", "Fe in place of Cd at the dislocations of CdTe, by dislocation"], "definition": "The defect's energy in the perfect crystal less that at its best place found at the core, each over the same cell without it, so that a positive value means attraction. The defect is defined by the atoms added and removed, and may take any shape. The main value has the Fermi level at the middle of each method's own gap, and on each side the charge that HSE06 makes stable there, among those found. The cores' own bands keep their filling.", "cell": "A periodic cell of 624 atoms, 18.5 Å long along the line, has two straight dislocations of opposite sign, joined by a ribbon of extrinsic stacking fault. Each lies 24 Å from the nearest other, and the cell was strained to cancel its mean stress, except along the line. The two cores are chemically unlike, and can carry opposite charges, which shifts each one's electrostatic potential. One dislocation takes the defect.", "method": "Plane-wave PAW DFT in our DFT code, at 0 K, with no vibrations or spin–orbit coupling. Every run has a cutoff of 330 eV (the middle of its fade, and below the program's default for many elements), with our DFT code's larger frozen core for Cd and Te, and Gaussian smearing of 0.01 eV. r²SCAN relaxed the structures, at its own lattice. The values in HSE06 and a dielectric-dependent r²SCAN hybrid (13.3% exact exchange, which is 1/ε∞ in r²SCAN) are single points on those. Each supercell's energy follows our DFT code's search for lower electronic states, magnetic ones included. The exceptions are these runs, which lacked the memory for it, and began from r²SCAN's moments, or had no spin where it had none: HSE06 at the core, at the charge +1, 0, −1 and −2; HSE06 in the perfect crystal, at the charge 0; the dielectric-dependent r²SCAN hybrid at the core, at the charge 0. Of those, each open shell was also run with its total moment 2 μB higher, and where possible lower, and takes the lowest energy. The reference is a perfect supercell of 576 atoms with the same length along the line. Forces are under 0.02 eV/Å, at the k-point (¼, ¼, ¼). Charged cells have Kumagai and Oba's correction, with r²SCAN's static permittivity (a mean of 10.7), and the two cells are aligned by the potential at the atoms farthest from the cores. A charge counts only where our own test finds its carriers bound to the defect, and not spread through the cell or along a core. A carrier that only a hybrid's own relaxation would trap is missed.", "search": "At the core the learned potential PET-OMat made 64 relaxations, from unlike sites and from random leaps. At each charge of the main search another learned potential relaxed 44 starts. DFT relaxed 27 structures: the lowest of those and some sites picked for their strain or bonding, and at other charges its own lowest and some with a bond opened. The perfect crystal was searched likewise, with 5 in DFT.", "known_errors": "This kind of calculation missed its small check against measurements. In Si, r²SCAN binds neutral O 44% and neutral B 90% more strongly than measured, and neutral Au 53% more weakly, though measurements average over sites. A weaker check of sites, mostly against images of nitride alloys, passed with 9 of 10: in eight cases in GaN, AlN and diamond (four from one experiment) r²SCAN puts the solute on the observed side of the core, as its size alone would, and in GaN it picks the dislocation that gathers more Al, but not the one that gathers more Mg. Binding energies in other hosts, and the charge levels, are unchecked. In 15 repeats, a cell with 1.8 times the atoms changed r²SCAN's binding by 0.025 eV (3%) on average, and by up to 0.08 eV (20%) for a charged dopant in GaAs. In 5, a longer line changed it by 0.016 eV (1%) on average. In 29 random cases, two searches from different seeds, one twice as wide and neither with exchanges of atoms, gave main values within 0.05 eV in 25. For a vacancy and an interstitial in SiC they differed by 0.6 and 0.7 eV (19 and 66%). In 6 cases the energy at some charge differed by over 0.1 eV, so the other charges and the levels are less sure. On 67 bindings in 14 semiconductors, r²SCAN in VASP differed by 0.024 eV (2%) on average, and at most by 0.18 eV (43%), for Cu in InP. That leaves out five in which VASP ended in another spin state, and those in which it gave no value. In 58 tests of r²SCAN, PBEsol and RPBE on small cells, these settings gave forces within 0.5% of those at 600 eV with the default cores.", "charge": {"at_the_core": 0, "in_the_perfect_crystal": 0}, "binding_energy_eV": {"r²SCAN": 0.32, "HSE06": 0.14, "dielectric-dependent r²SCAN hybrid": 0.19}, "agreement": "All find attraction. They span 0.18 eV, or 83% of their mean size.", "by_charge": {"+2": {"r²SCAN at the core": "leaves holes in a band", "r²SCAN in the perfect crystal": "leaves holes in a band"}, "+1": {"r²SCAN at the core": "4 Te at 2.56–2.68 Å, 5.0 μB", "r²SCAN in the perfect crystal": "4 Te at 2.63–2.64 Å, 5.0 μB", "binding_eV": {"r²SCAN": 0.42, "HSE06": 0.47}}, "0": {"r²SCAN at the core": "4 Te at 2.54–2.65 Å, 4.0 μB", "r²SCAN in the perfect crystal": "4 Te at 2.68 Å, 4.0 μB", "binding_eV": {"r²SCAN": 0.32, "HSE06": 0.14}}, "−1": {"r²SCAN at the core": "4 Te at 2.53–2.73 Å, 3.0 μB, but not stable while the clean core is neutral, so the core itself may hold these carriers", "r²SCAN in the perfect crystal": "leaves electrons in a band"}, "−2": {"r²SCAN at the core": "4 Te at 2.50–2.70 Å, 4.0 μB, but not stable while the clean core is neutral, so the core itself may hold these carriers", "r²SCAN in the perfect crystal": "leaves electrons in a band"}}, "charge_levels": {"about": "Transitions between the charges that count, in eV above the perfect crystal's valence edge, so with no shallow, hydrogen-like ones. HSE06 has only the charges that r²SCAN makes stable, or nearly so, in or near its gap, at the core or in the crystal. The core's are given only within the window in which the clean core stays neutral, as judged by the clean array's bands and by opening or forming a bond to trap two carriers, with like trials of one.", "r²SCAN": {"crystal's_gap": 1.17, "in_the_perfect_crystal": {"+1/0": 0.22}, "window": [0.27, 1.13], "at_the_core": {"+1/0": 0.31}, "binding_eV_with_the_Fermi_level_at_the_window's_ends": [0.36, 0.32]}, "HSE06": {"crystal's_gap": 1.52, "in_the_perfect_crystal": "none found", "window": [0.33, 1.44], "at_the_core": "none found", "binding_eV_with_the_Fermi_level_at_the_window's_ends": [0.14, 0.14]}}, "by_place": {"about": "r²SCAN's binding at each unlike place that it relaxed, with the charge 0 there and in the perfect crystal.", "columns": ["x from the core's middle (Å)", "y", "the clean site's volume (% over the crystal's)", "nearest atoms", "binding (eV)"], "rows": [[-3.7, 1.7, -5.9, "4 Te at 2.54–2.65 Å", 0.32], [-0.7, -1.7, -8.1, "4 Te at 2.57–2.70 Å", 0.23], [-4.5, -2.1, -8.4, "4 Te at 2.60–2.67 Å", 0.14], [-3.4, 1.8, 2.6, "4 Te at 2.60–2.80 Å", 0.05], [0.9, -2.0, 14.5, "3 Te at 2.55–2.65 Å", 0.02], [12.7, -11.6, 0.2, "4 Te at 2.68 Å", 0.0, "between the dislocations"]]}, "structures_in_r²SCAN": {"about": "Of the main states. Atoms are given in Å from the guest, with z along the line, and at the core y normal to {111}. The crystal's nearest neighbours are 2.84 Å apart. A Löwdin charge depends on its basis, and suits only a comparison of the two places.", "clean_core": {"period_ang": 9.27, "in_9.27_ang_of_line": {"rings_of_3_4_5_or_7_atoms": {"4": 1, "5": 2, "7": 1}, "atoms_without_their_four_usual_neighbours": {"Cd bonded to 3 Te": 1, "Te bonded to 1 Cd and 2 Te": 1, "Te bonded to 2 Cd and 1 Te": 1, "Te bonded to 3 Cd": 3, "Te bonded to 3 Cd and 1 Te": 1}}, "shortest_and_longest_bonds_ang": {"Cd–Te": [2.69, 3.06], "Te–Te": [2.75, 2.81]}, "least_and_greatest_bond_angle_deg": [78, 152]}, "at_the_core": {"ang_from_the_core's_middle": 4.0, "side": "the extra half-plane's (compressed)", "clean_site's_Voronoi_volume_percent_over_the_crystal's": -5.9, "clean_site's_neighbours": {"Te": 4}, "electron's_potential_energy_at_the_clean_site_over_the_far_atoms'_eV": 0.09, "nearest_atoms": "4 Te at 2.54–2.65 Å", "ang_off_its_site": 0.11, "host_atoms_that_moved_over_0.3_bonds": 0, "Lowdin_charge_e": 0.9, "moment_added_to_the_cell_muB": 4.0, "guest's_Hirshfeld_moment_muB": 3.43, "atoms": ["Fe 0.00 0.00 0.00", "Te 2.43 -0.69 0.32", "Te 0.04 2.62 0.02", "Te -1.19 -0.98 2.12", "Te -0.75 -0.83 -2.40", "Cd 2.86 2.96 -0.13", "Cd -3.49 -0.06 -2.35", "Cd 0.36 0.03 4.22", "Te 3.09 -0.41 3.04", "Cd -0.84 -3.64 -2.31", "Cd 2.54 -3.56 0.47", "Cd -3.83 -0.03 2.31", "Cd -1.23 3.63 -2.30", "Cd -1.20 3.66 2.34", "Cd -0.84 -3.79 2.39", "Te 3.97 1.63 -2.34", "Cd 0.31 0.06 -4.97", "Te -4.91 -1.01 -0.08"]}, "in_the_perfect_crystal": {"nearest_atoms": "4 Te at 2.68 Å", "ang_off_its_site": 0.01, "host_atoms_that_moved_over_0.3_bonds": 0, "Lowdin_charge_e": 0.92, "moment_added_to_the_cell_muB": 4.0, "guest's_Hirshfeld_moment_muB": 3.48, "relaxation_volume_from_the_cell's_pressure_ang3": -14.5, "atoms": ["Fe 0.00 0.00 0.00", "Te -0.02 2.68 0.00", "Te 1.27 -0.90 2.18", "Te -2.53 -0.88 0.00", "Te 1.27 -0.90 -2.18", "Cd -2.65 -3.73 0.00", "Cd 2.64 3.74 0.00", "Cd 3.97 0.00 -2.30", "Cd 1.32 -3.74 2.30", "Cd 3.97 0.00 2.30", "Cd 0.00 0.00 4.59", "Cd 1.32 -3.74 -2.30", "Cd 0.00 0.00 -4.59", "Cd -3.98 0.00 2.29", "Cd -1.33 3.75 2.29", "Cd -1.33 3.75 -2.29", "Cd -3.98 0.00 -2.29"]}}, "run_times": ["r²SCAN relaxation of the host alone in the dipole's cell, with a search for lower electronic states, in our DFT code (624 atoms): 90 s on one H100.", "a search of a defect's sites and shapes, with the learned potential PET-OMat, 2 runs (576 to 624 atoms): 97 to 221 s each on 16 vCPUs (AMD EPYC, AMD EPYC 9755).", "r²SCAN relaxation of the defect in the dipole's cell, with a search for lower electronic states, in our DFT code, 27 runs (624 atoms): 168 to 908 s each on one H100.", "relaxations with a learned potential, and not DFT, 10 runs (576 to 624 atoms): 3 to 8 s each on one shared H100.", "r²SCAN relaxation of the host after the guest has left, in the dipole's cell, with a search for lower electronic states, in our DFT code, 3 runs (624 atoms): 88 to 114 s each on one H100.", "HSE06 single point of the defect in the dipole's cell, with a search for lower electronic states, in our DFT code, which lacked memory, which ended unfinished, 4 runs: 2,196 to 2,863 s each on 32 vCPUs (AMD EPYC).", "HSE06 single point of the defect in the dipole's cell, with no search for lower electronic states, in our DFT code, 4 runs (624 atoms): 131 to 527 s each on one H100.", "HSE06 single point of the defect in the dipole's cell, at another total spin and with no search for lower electronic states, in our DFT code, 8 runs (624 atoms): 141 to 631 s each on one H100.", "HSE06 single point of the host alone in the dipole's cell, with a search for lower electronic states, in our DFT code (624 atoms): 216 s on one H100.", "r²SCAN relaxation of carriers that the clean core traps, in the dipole's cell, with a search for lower electronic states, in our DFT code, 10 runs (624 atoms): 137 to 560 s each on one H100.", "HSE06 single point of carriers that the clean core traps, in the dipole's cell, with a search for lower electronic states, in our DFT code, 3 runs (624 atoms): 194 to 217 s each on one H100.", "dielectric-dependent r²SCAN hybrid single point of the defect in the dipole's cell, with a search for lower electronic states, in our DFT code, which lacked memory, which ended unfinished: 3,454 s on 32 vCPUs (AMD EPYC).", "dielectric-dependent r²SCAN hybrid single point of the defect in the dipole's cell, with no search for lower electronic states, in our DFT code (624 atoms): 374 s on one H100.", "dielectric-dependent r²SCAN hybrid single point of the defect in the dipole's cell, at another total spin and with no search for lower electronic states, in our DFT code, 2 runs (624 atoms): 671 to 776 s each on one H100.", "dielectric-dependent r²SCAN hybrid single point of the host alone in the dipole's cell, with a search for lower electronic states, in our DFT code (624 atoms): 301 s on one H100.", "r²SCAN relaxation of the host alone in the perfect supercell, with a search for lower electronic states, in our DFT code (576 atoms): 61 s on one H100.", "r²SCAN relaxation of the defect in the perfect supercell, with a search for lower electronic states, in our DFT code, 5 runs (576 atoms): 124 to 385 s each on one H100.", "HSE06 single point of the defect in the perfect supercell, with a search for lower electronic states, in our DFT code (576 atoms): 1,425 s on one H100.", "HSE06 single point of the host alone in the perfect supercell, with a search for lower electronic states, in our DFT code (576 atoms): 135 s on one H200.", "HSE06 single point of the defect in the perfect supercell, with a search for lower electronic states, in our DFT code, which lacked memory, which ended unfinished: 2,998 s on 32 vCPUs (AMD EPYC).", "HSE06 single point of the defect in the perfect supercell, with no search for lower electronic states, in our DFT code (576 atoms): 413 s on one H100.", "HSE06 single point of the defect in the perfect supercell, at another total spin and with no search for lower electronic states, in our DFT code, 2 runs (576 atoms): 106 to 649 s each on one H100.", "dielectric-dependent r²SCAN hybrid single point of the defect in the perfect supercell, with a search for lower electronic states, in our DFT code (576 atoms): 1,465 s on one H100.", "dielectric-dependent r²SCAN hybrid single point of the host alone in the perfect supercell, with a search for lower electronic states, in our DFT code (576 atoms): 201 s on one H200."]}